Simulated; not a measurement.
{"formula": "Na2LiInI6", "space_group": "R3", "property": "relaxed structure and formation energy", "method": {"name": "r²SCAN+rVV10", "program": "our DFT code"}, "notes": ["A learned potential took the relaxation's first steps, and DFT finished it. No distortion of lower symmetry was looked for, except any that an order of spins or orbitals brings, so the crystal may be unstable against one.", "The values with spin–orbit coupling rest on a further run, with no atom moved. All the others leave it out. In our tests on six compounds, our DFT code and VASP differed by 0.01 eV per atom on average in the coupling's effect on the formation energy.", "The hull is built from a list of measured and predicted phases of these elements, in the same method. Most of those were relaxed by a learned potential and then loosely by DFT, which in a few left the potential's cell as it was.", "A label such as Na1 counts that element's sites, in the structure's order.", "The formation energy is relative to bcc Na, bcc Li, fcc In and solid I₂.", "Our list of phases has no other structure of this formula, so none was compared.", "The gap of a halide in r²SCAN+rVV10 is typically 25 to 35% too narrow, by our tests.", "With spin–orbit coupling a gap in r²SCAN+rVV10 is usually too narrow, so it needn't be nearer the real one than the gap without."], "values": {"formation_energy_eV_per_atom": -1.089, "energy_above_hull_meV_per_atom": 19, "cohesive_energy_eV_per_atom": 2.61, "band_gap_eV": 2.31, "gap_is_direct": false, "least_direct_gap_eV": 2.34, "density_g_per_cm3": 4.34, "volume_Å3_per_atom": 35.56, "magnetic_order": "none", "formation_energy_with_spin_orbit_eV_per_atom": -1.077, "band_gap_with_spin_orbit_eV": 2.04, "least_direct_gap_with_spin_orbit_eV": 2.04, "dimensions_of_bonding": 3, "is_polar": true, "nearest_neighbours_Å": {"In–I": 2.92, "Li–I": 2.94, "Na–I": 3.12}, "neighbours": {"Na1": "6 I (3 at 3.12 and 3 at 3.13 Å) [NaI₆ octahedron, angles 86 to 96°]", "Na2": "6 I (3 at 3.13 and 3 at 3.14 Å) [NaI₆ octahedron, angles 82 to 95°]", "Li": "6 I (3 at 2.94 and 3 at 3.13 Å) [LiI₆ octahedron, angles 85 to 93°]", "In": "6 I (3 at 2.92 and 3 at 2.96 Å) [InI₆ octahedron]", "I1": "1 In at 2.92 Å, 2 Na at 3.13 Å and 1 Li at 3.13 Å", "I2": "1 Li at 2.94 Å, 1 In at 2.96 Å and 2 Na at 3.12 and 3.14 Å"}, "shortest_distances_of_other_pairs_Å": {"Na–Li": 3.65, "Na–In": 3.81}, "lowest_mixture_of_other_formulas": [{"formula": "LiInI4", "space_group": "P2_1/c", "share_of_atoms": 0.6, "formation_energy_eV_per_atom": -0.865, "structure_is_from": "the Materials Project"}, {"formula": "NaI", "space_group": "Fm-3m", "share_of_atoms": 0.4, "formation_energy_eV_per_atom": -1.472, "structure_is_from": "the Materials Project"}], "energy_above_that_mixture_meV_per_atom": 19}, "structure": {"cell": {"a": 7.503, "c": 21.883}, "sites": [["Na", "3a", 0, 0, 0], ["Na", "3a", 0, 0, 0.5004], ["Li", "3a", 0, 0, 0.6672], ["In", "3a", 0, 0, 0.3264], ["I", "9b", 0.0119, 0.3459, 0.9173], ["I", "9b", 0.007, 0.648, 0.0736]], "relaxed_in": "r²SCAN+rVV10", "before_relaxation": {"source": "a calculated one from the Alexandria database", "space_group": "R3", "cell": {"a": 7.627, "c": 23.093}, "sites": [["Na", "3a", 0, 0, 0], ["Na", "3a", 0, 0, 0.4994], ["Li", "3a", 0, 0, 0.6676], ["In", "3a", 0, 0, 0.3277], ["I", "9b", 0.0056, 0.3501, 0.9224], ["I", "9b", 0.0107, 0.6483, 0.0715]]}}, "notes_on_the_results": {"notes": ["Through its 6 I, Na1 shares edges with 3 Li and 3 In, and corners with 6 Na (Na–I–Na 129 to 130°). Through its 6 I, Na2 shares faces with 1 Li and 1 In, and corners with 6 Na (Na–I–Na 129 to 130°), 3 Li and 3 In. Through its 6 I, Li shares a face with 1 Na, edges with 3 Na and 3 In, and corners with 3 Na. Through its 6 I, In shares a face with 1 Na, edges with 3 Na and 3 Li, and corners with 3 Na.", "No moments survive from a start with parallel spins.", "The band gap is indirect, from a point near k = (0.22, −0.11, 0.16) to Γ. At their nearest, the two edges' k-points lie 0.19 Å⁻¹ apart. The least direct gap lies at Γ. Here k is in the reciprocal axes of the conventional cell."], "on_the_method": {"known_error": "On compounds with a large volume per atom in our tests, it missed measured formation enthalpies by 0.06 eV per atom and volumes by 1.7% on average. Its competing phases and elements may have used any of our builds. Put on one zero, their energies agreed within 0.13 meV per atom in nine of ten, but about one magnetic run in fifty ended in another state."}}, "run_times": {"relaxation_and_ground_state": ["The learned potential PET-MAD, first guess at the structure, which DFT may not use (10 atoms): 15 s on 4 vCPUs (Intel Xeon).", "Our DFT code, r²SCAN+rVV10 single point, 2 runs (10 atoms, 25 k-points): 10 s and 18 s (spin-polarised) on 4 vCPUs (Intel Xeon).", "Our DFT code, r²SCAN+rVV10 relaxation (10 atoms, 25 k-points, 7 steps): 27 s on 4 vCPUs (Intel Xeon).", "Our DFT code, r²SCAN+rVV10 relaxation (10 atoms, 100 k-points, 2 steps): 5 s on 16 vCPUs (AMD EPYC).", "Our DFT code, r²SCAN+rVV10 single point with band energies (10 atoms, 3×3×3 k-mesh, bands at 50 k-points): 10 s on 16 vCPUs (Intel Xeon).", "Our DFT code, r²SCAN+rVV10 single point with band energies, 2 runs (10 atoms, 3×3×3 k-mesh): 19 s (bands at 15 k-points) and 22 s (bands at 18 k-points) on 4 vCPUs (Intel Xeon).", "Our DFT code, r²SCAN+rVV10+SOC single point with band energies, 2 runs (10 atoms, 25 k-points): 20 s (bands at 10 k-points) and 20 s (with a search for the band edges over many further k-points) on 16 vCPUs (Intel Xeon).", "Together these used 22 vCPU-minutes."]}}